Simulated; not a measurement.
{"formula": "Pb(SH)2", "space_group": "Pm", "property": "refractive index and optical absorption", "method": {"name": "r²SCAN by independent particles, moved to HSE06's gap, without excitons, local fields, phonons or spin–orbit coupling", "program": "dft", "known_error": "In our tests on 54 crystals with direct gaps over 1.2 eV, it missed the refractive index measured below the gap by 3% on average, while Abbe numbers were about a quarter too high, and absorption near the edge was often only half the measured."}, "notes": ["Local fields would lower the index and the absorption most for light polarised perpendicular to its layers. In our tests on four layered semiconductors, that index less the one within the layers was 0.2 to 0.6 too high, so a large birefringence may be half the real one, and a small one many times too small or of the wrong sign. If p, d or f levels of Pb form a band edge, spin–orbit coupling mixes them, which can shrink the spread between polarisations.", "The onsets share the error of HSE06's gap. In our tests on 56 compounds of Tl, Pb or Bi, HSE06 without spin–orbit coupling missed the measured gap by 0.5 eV on average, and was usually too wide.", "Coordinates of k are in the reciprocal axes of the conventional cell.", "The remaining notes are on the crystal's structure and ground state.", "Without spin–orbit coupling, the gap in r²SCAN of a compound of Pb, Bi or Po can be far wider than the real one, as it is in PbTe and Bi₂Te₃.", "With spin–orbit coupling a gap in r²SCAN is usually too narrow, so it needn't be nearer the real one than the gap without."], "caution": "Some of these results are doubtful; see the notes after them.", "values": {"refractive_index_at_long_wavelengths": 2.46, "electronic_permittivity": 6.06, "refractive_index_at_589_nm": 2.84, "refractive_index_at_589_nm_by_polarisation": {"perpendicular to the ab plane": 2.5, "along b": 2.94, "along a": 3.05}, "birefringence_at_long_wavelengths": 0.222, "birefringence_at_589_nm": 0.544, "abbe_number": null, "onset_of_direct_absorption_at_1_per_μm_eV": 2.16, "onset_above_band_gap_eV": 0.18, "onset_of_direct_absorption_at_10_per_μm_eV": 2.87, "direct_absorption_at_589_nm_per_μm": 0, "efficiency_of_an_ideal_solar_cell_0.5_μm_thick_by_direct_absorption_percent": 17.1}, "structure": {"cell": {"a": 4.235, "b": 4.327, "c": 6.041, "beta": 106.89}, "sites": [["Pb", "1a", 0, 0, 0], ["H", "1a", 0.499, 0, 0.5332], ["H", "1b", 0.6108, 0.5, 0.2259], ["S", "1a", 0.8206, 0, 0.5438], ["S", "1b", 0.5035, 0.5, -0.0082]], "relaxed_in": "r²SCAN", "starting_structure": "a calculated one from the Alexandria database"}, "ground_state": {"method": "r²SCAN", "program": "dft", "energy_above_hull_meV_per_atom": 45, "magnetic_order": "none"}, "notes_on_the_results": {"notes": ["Every transition is moved up by 0.30 eV, which makes the least direct gap 2.15 eV, as in HSE06. The band gap in HSE06 is 1.98 eV, and without phonons nothing is absorbed between the two.", "The transition across r²SCAN's least direct gap, at a point near k = (0.51, 0, −0.27), is allowed: its Kane energy 2|p|²/m is 2.28 eV, as a mean over polarisations.", "Some polarisation reaches 1 per μm at 2.15 eV, and at 2.38 eV all of them do, a spread of 0.23 eV. The first polarisation lies along a and the last perpendicular to the ab plane, 90° apart.", "Up to 9 eV, the mean ε₂, smoothed by 0.1 eV, has a peak of 12 at 3.8 eV.", "The mean index rises by 0.2522 from 656 to 486 nm, for an Abbe number of 7.3, which doesn't count, since the crystal absorbs at or near those wavelengths.", "Sunlight (AM1.5G) offers 15.0 mA/cm² above the band gap of 1.98 eV, of which a film 500 nm thick on a mirror, with no reflection at its front, absorbs 11.1 by direct transitions. With only the radiative loss of a perfect absorber with that gap, a film's efficiency would be 17.1%.", "Spin–orbit coupling, which is left out, narrows the least direct gap by 0.60 eV, and may move the onsets by as much. The absorption at 589 nm could then be much stronger. A solar cell's efficiency could be far from this one.", "The remaining notes are on the crystal's structure and ground state.", "The crystal's relaxation moved far from the starting structure."]}, "run_times": {"this_property": ["HSE06 single point with band energies (5 atoms, 90 k-points, bands at 11 k-points): 12 s on 16 vCPUs (Intel Xeon).", "r²SCAN single point with independent-particle optics (5 atoms, 160 k-points, 80-point k-mesh for the optics, 35 bands, k·p interpolation between the k-points): 28 s on 4 vCPUs (Intel Xeon).", "r²SCAN single point with independent-particle optics (5 atoms, 160 k-points, 1 k-point for the optics, 9 empty bands): 12 s on 4 vCPUs (Intel Xeon).", "Together these used 5.9 vCPU-minutes."]}}